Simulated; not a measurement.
{"formula": "Sr2ZrVO6", "space_group": "P2_1/c", "property": "electric field gradients and quadrupole couplings", "method": {"name": "r²SCAN+U (U = 1 eV on V)", "program": "dft", "known_error": "In our tests on 74 crystals, none a known magnet or with a U, 83 quadrupole couplings lay typically 10% from the measured ones, but small ones can be far off, and in four salts with nearly degenerate d orbitals Fe's Mössbauer splittings were mostly 1.6 to 3 times too large."}, "notes": ["The gradients are for atoms at rest. Vzz is the tensor's principal value of largest size. A coupling is the size of eQVzz/h, for the isotope's tabulated quadrupole moment Q (Stone, IAEA, INDC(NDS)-0833, 2021). A site's number counts its element's sites in the structure's order.", "The gradients are those of the magnetic state, whose order, uneven filling of the orbitals or slight distortion can give a site a gradient or an asymmetry that the structure's symmetry forbids. Where it makes a site's atoms differ, the largest is given. An NQR line leaves out the hyperfine field of that order, which would split it.", "The remaining notes are on the crystal's structure and ground state.", "r²SCAN+U can choose the wrong magnetic order, or give one to a crystal that really has none.", "A U can give moments to a compound with one d electron that really has none, as it does the metal SrVO₃, and VO₂, whose ions really pair."], "caution": "Some of these results are doubtful; see the notes after them.", "structure": {"cell": {"a": 5.639, "b": 5.61, "c": 9.804, "beta": 125.07}, "sites": [["Sr", "4e", 0.2483, 0.0119, 0.7497], ["Zr", "2a", 0, 0, 0], ["V", "2d", 0.5, 0, 0.5], ["O", "4e", 0.211, 0.2221, 0.4759], ["O", "4e", 0.2631, 0.7429, 0.4775], ["O", "4e", 0.3015, 0.0043, 0.2564]], "relaxed_in": "r²SCAN+U (U = 1 eV on V)", "starting_structure": "a calculated one from the Alexandria database"}, "values": {"sites": {"Sr": {"Vzz_1e21_V_per_m2": -3.3, "asymmetry": 0.44, "isotope": "87Sr", "quadrupole_coupling_size_MHz": 24.3, "highest_NQR_line_MHz": 3.99}, "Zr": {"Vzz_1e21_V_per_m2": 6.07, "asymmetry": 0.39, "isotope": "91Zr", "quadrupole_coupling_size_MHz": 25.8, "highest_NQR_line_MHz": 7.53}, "V": {"Vzz_1e21_V_per_m2": 7.19, "asymmetry": 0.11, "Vzz_axis": "towards a neighbouring O", "isotope": "51V", "quadrupole_coupling_size_MHz": 9.04, "highest_NQR_line_MHz": 1.93}, "O1": {"Vzz_1e21_V_per_m2": -1.73, "asymmetry": 0.91, "isotope": "17O", "quadrupole_coupling_size_MHz": 1.07, "highest_NQR_line_MHz": 0.288}, "O2": {"Vzz_1e21_V_per_m2": 1.47, "asymmetry": 0.41, "isotope": "17O", "quadrupole_coupling_size_MHz": 0.91, "highest_NQR_line_MHz": 0.265}, "O3": {"Vzz_1e21_V_per_m2": 1.91, "asymmetry": 0.52, "isotope": "17O", "quadrupole_coupling_size_MHz": 1.18, "highest_NQR_line_MHz": 0.338}}}, "ground_state": {"method": "r²SCAN+U", "program": "dft", "energy_above_hull_meV_per_atom": 21, "magnetic_order": "ferromagnetic"}, "notes_on_the_results": {"notes": ["Among the atoms of V, Vzz lies along 2 different directions.", "By Löwdin's projections, V's d orbitals hold 3.12 electrons, and dxy + dx²−y² − (dxz + dyz)/2 − dz² is +0.62, with z along the axis of Vzz. These counts move charge from anions to cations, so they compare only between sites with like neighbours, and to about 0.03 electron. A positive imbalance makes Vzz more positive, but uneven p orbitals, which aren't counted, often outweigh it.", "Where the asymmetry is near 1, Vzz's sign and axis say little.", "The remaining notes are on the crystal's structure and ground state.", "The electrons with a U may settle in several states, and this is the lowest that a search found in this cell."]}, "run_times": {"this_property": ["r²SCAN+U single point with electric field gradients (20 atoms, 192 k-points, spin-polarised): 39 s on 16 vCPUs (AMD EPYC).", "r²SCAN+U single point (20 atoms, 192 k-points, spin-polarised): 49 s on 16 vCPUs (Intel Xeon).", "Together these used 23 vCPU-minutes."]}}